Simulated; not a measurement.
{"formula": "CaGeAs", "space_group": "P4/nmm", "property": "plasma frequency and Fermi velocity", "method": {"name": "r²SCAN", "program": "The DFT code and BoltzTraP2 26.3.1", "known_error": "In our tests on 28 metals, its plasma frequencies missed the measured ones by 13% in the median and were mostly too high, most of all in the magnets Fe and FeSn, at 1.7 and 2.6 times the measured."}, "notes": ["BoltzTraP2 interpolated the bands from 147 irreducible k-points. The sums over the Fermi surface are at 300 K, without spin–orbit coupling. The plasma frequency is Drude's, unscreened. All electrons are taken to have one mean free path λ, which isn't calculated. Correlations that make electrons heavier are left out."], "values": {"plasma_frequency_eV": 4.23, "rms_fermi_velocity_1e5_m_per_s": 8.03, "resistivity_times_mean_free_path_1e-16_ohm_m2": 23.7, "lowest_plasma_frequency_eV": 2.58, "highest_plasma_frequency_eV": 4.85, "resistivity_times_mean_free_path_along_best_axis_1e-16_ohm_m2": 19.1, "resistivity_times_mean_free_path_along_worst_axis_1e-16_ohm_m2": 45.8}, "structure": {"origin_choice": 2, "cell": {"a": 4.153, "c": 8.45}, "sites": [["Ca", "2c", 0.25, 0.25, 0.1809], ["Ge", "2c", 0.25, 0.25, 0.545], ["As", "2c", 0.25, 0.25, 0.8236]], "relaxed_in": "r²SCAN", "starting_structure": "a calculated one from the Alexandria database"}, "ground_state": {"method": "r²SCAN", "program": "dft", "energy_above_hull_meV_per_atom": 111, "magnetic_order": "none"}, "notes_on_the_results": {"notes": ["The plasma frequency is 4.85 eV in the ab plane and 2.58 along c, with a root mean square of 4.23. On their own k-mesh, these sums have 0.26 states per eV and atom at the Fermi level.", "The resistivity times λ is 19.1 × 10⁻¹⁶ Ω m² in the ab plane and 45.8 along c, with a harmonic mean of 23.7."]}, "run_times": {"this_property": ["r²SCAN single point with band energies, 2 runs (6 atoms, 294 k-points): 8 s (bands at 60 k-points) and 9 s (bands at 147 k-points) on 4 vCPUs (AMD EPYC).", "r²SCAN single point with band energies (6 atoms, 294 k-points, bands at 320 k-points): 5 s on 16 vCPUs (Intel Xeon).", "BoltzTraP2, band interpolation and Boltzmann transport, 2 runs (6 atoms, 4 bands): 5 s (147 irreducible k-points) and 7 s (60 irreducible k-points) on 4 vCPUs (Intel Xeon).", "Together these used 3.3 vCPU-minutes."]}}